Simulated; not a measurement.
{"formula": "Ni(O2)Cl", "space_group": "P-1", "property": "relaxed structure and formation energy", "method": {"name": "r²SCAN+U+rVV10 (U = 2.4 eV on Ni)", "program": "dft", "known_error": "On oxides and halides with a U in our tests, it missed measured formation enthalpies by 0.03 eV per atom and volumes by 2% on average. Its competing phases and elements may have used any of our builds. Put on one zero, their energies agreed within 0.13 meV per atom in nine of ten, but about one magnetic run in fifty ended in another state."}, "notes": ["A learned potential took the relaxation's first steps, and DFT finished it. No distortion of lower symmetry was looked for, except any that an order of spins or orbitals brings, so the crystal may be unstable against one.", "The hull is built from a list of measured and predicted phases of these elements, in the same method. Most of those were relaxed by a learned potential and then loosely by DFT, which in a few left the potential's cell as it was.", "The energies of the metals with a U, and of O₂, F₂ and Cl₂, each have a shift that is fitted to measured formation enthalpies.", "The states at the Fermi level are averaged over about 0.1 eV.", "A label such as O1 counts that element's sites, in the structure's order.", "The formation energy is relative to Ni's fitted energy, Cl₂'s fitted energy and O₂'s fitted energy.", "Our list of phases has no other structure of this formula, so none was compared.", "r²SCAN+U+rVV10 can choose the wrong magnetic order, or give one to a crystal that really has none."], "caution": "Some of these results are doubtful; see the notes after them.", "values": {"formation_energy_eV_per_atom": -0.54, "energy_above_hull_meV_per_atom": 159, "band_gap_eV": 0.0, "states_at_fermi_level_per_eV_per_atom": 0.36, "unenhanced_sommerfeld_coefficient_mJ_per_K2_per_mol_of_atoms": 0.85, "density_g_per_cm3": 3.68, "volume_Å3_per_atom": 14.23, "magnetic_order": "ferromagnetic", "kind_of_order_is_decided_in_this_method": false, "net_moment_μB_per_formula_unit": 1.0, "dimensions_of_bonding": 2, "is_polar": false, "nearest_neighbours_Å": {"O–O": 1.31, "Ni–O": 1.96, "Ni–Cl": 2.38}, "neighbours": {"Ni": "3 O (1 at 1.96, 1 at 2.00 and 1 at 2.01 Å) and 3 Cl (1 at 2.38, 1 at 2.39 and 1 at 2.43 Å) [NiO₃Cl₃ octahedron, angles 76 to 100°]", "Cl": "3 Ni (1 at 2.38, 1 at 2.39 and 1 at 2.43 Å)", "O1": "1 O at 1.31 Å and 2 Ni at 2.00 and 2.01 Å", "O2": "1 O at 1.31 Å and 1 Ni at 1.96 Å (O–O–Ni 117°)"}, "shortest_distances_of_other_pairs_Å": {"Ni–Ni": 3.16}, "lowest_mixture_of_other_formulas": [{"formula": "NiCl2", "space_group": "R-3m", "share_of_atoms": 0.375, "formation_energy_eV_per_atom": -1.039, "structure_is_from": "the Materials Project"}, {"formula": "O2", "share_of_atoms": 0.357}, {"formula": "Ni7O8", "space_group": "Fm-3m", "share_of_atoms": 0.268, "formation_energy_eV_per_atom": -1.155, "structure_is_from": "our own calculations"}], "energy_above_that_mixture_meV_per_atom": 159}, "structure": {"cell": {"a": 3.662, "b": 6.003, "c": 5.896, "alpha": 116.78, "beta": 98.38, "gamma": 91.62}, "sites": [["Ni", "2i", 0.22, 0.0029, 0.2531], ["Cl", "2i", 0.2119, 0.7585, 0.4772], ["O", "2i", 0.2117, 0.1813, 0.0363], ["O", "2i", 0.4771, 0.745, 1.0072]], "relaxed_in": "r²SCAN+U+rVV10 (U = 2.4 eV on Ni)", "before_relaxation": {"source": "a calculated one from the Alexandria database", "space_group": "P-1", "cell": {"a": 3.744, "b": 6.15, "c": 6.336, "alpha": 116.79, "beta": 101.22, "gamma": 90.62}, "sites": [["Ni", "2i", 0.1949, 0.0216, 0.2761], ["Cl", "2i", 0.2155, 0.7563, 0.4638], ["O", "2i", 0.2522, 0.1471, 0.0152], ["O", "2i", 0.414, 0.792, 0.9932]]}}, "notes_on_the_results": {"notes": ["Through its 3 Cl and 3 O, Ni shares edges with 3 Ni, and corners with 2 Ni (Ni–Cl–Ni 99°).", "The strongest bonds, judged by their lengths, form layers, and the shortest contact between those is O–O at 2.91 Å.", "The magnetic order is undecided, since the lowest states are too close to rank with confidence.", "Occupations of the d shells' natural orbitals, out of 1 for each spin, with U = 2.4 eV on Ni: Ni, majority 1.00, 0.99 × 2, 0.97, 0.96 and minority 1.00 × 2, 0.99, 0.22, 0.19.", "The electrons with a U may settle in several states, and this is the lowest that a search found in this cell.", "The crystal's O₂ or O₃ groups have unpaired electrons, which r²SCAN+U+rVV10 spreads into a band. The superoxides of K, Rb and Cs are really insulators (Kováčik et al., 2012, arXiv:1206.1423), and this crystal may well be one too."]}, "run_times": {"relaxation_and_ground_state": ["The learned potential PET-OMat, first guess at the structure, which DFT may not use (8 atoms): 8 s on 4 vCPUs (AMD EPYC).", "r²SCAN+U+rVV10 single point, 5 runs (8 atoms): from 9 s (45 k-points, spin-polarised, light settings) to 24 s (80 k-points, spin-polarised) on 4 vCPUs (Intel Xeon), summing to 88 s.", "r²SCAN+U+rVV10 single point, 35 runs (spin-polarised): from 8 s (16 atoms, 100 k-points, light settings) to 28 s (8 atoms, 270 k-points, light settings) on 16 vCPUs, summing to 8.7 min.", "r²SCAN+U+rVV10 search for the lowest filling of the orbitals, 2 runs (8 atoms, spin-polarised, light settings): 21 s (36 k-points) and 71 s (24 k-points) on 4 vCPUs (Intel Xeon).", "r²SCAN+U+rVV10 relaxation, 11 runs (spin-polarised): from 18 s (16 atoms, 90 k-points, 2 steps) to 1.8 min (8 atoms, 832 k-points, 4 steps) on 16 vCPUs, summing to 8.4 min.", "r²SCAN+U+rVV10 single point with band energies, 2 runs (8 atoms, 832 k-points, spin-polarised): 36 s (bands at 60 k-points) and 81 s (bands at 1,024 k-points) on 16 vCPUs (Intel Xeon).", "Together these used 5.3 vCPU-hours."]}}